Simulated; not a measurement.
{"formula": "MgCd7Te8", "space_group": "F-43m", "property": "point defect", "of": {"defect": "Dy on Cd's site", "site": ["Cd", "4b", 0.5, 0.5, 0.5]}, "method": {"name": "HSE06 supercell at one k-point, with the atoms held where r²SCAN+rVV10 left them after a search in PBEsol, and corrected for its size, with the 4f electrons of Dy held in the core, as many as Dy³⁺ has", "program": "VASP 6.6.1, with our DFT code for the band gap and the permittivities, and pydefect 0.10.1 for the correction", "known_error": "This sort of defect wasn't checked systematically, but donors' levels deeper than 0.1 eV were 0.3 eV from measured ones on average, and anion vacancies' 0.5 eV; any level at which the 4f shell of Dy gains or loses an electron is missing, and so is any charge that needs one."}, "notes": ["Charges from +1 to −1 were calculated, in a supercell of 64 atoms whose images lie 13.0 Å apart. There, at one mean-value k-point, away from Γ, VASP relaxed nine defect structures with PBEsol, and then, with r²SCAN+rVV10, the best at each charge that the defect held. A relaxation stops, often at its first step in the second functional, once it is predicted to gain under 4 meV more in the first or 8 meV in the second, and that gain is counted. One that runs out of steps may have up to 50 meV left. The size correction (after Kumagai and Oba) uses a static permittivity of 9.9. Of two sites it is on the one that is lowest at a charge of +1, by 0.02 eV in PBEsol. Its other charges were started only there, and on another site its levels may differ.", "The 4f electrons of Dy are held in the core, so any band edge, level or trapping that they would bring is left out.", "A DX centre isn't ruled out, since the search has missed that deep state of charge −1 in other such donors. Only the nearest neighbours are listed, so longer bonds may be left out.", "A shallow level's depth isn't the hybrid's own, since the model takes its mass and permittivity from the study in r²SCAN.", "The remaining notes are on the crystal's structure and ground state.", "The gap in r²SCAN+rVV10 is typically 20 to 30% too narrow, by our tests.", "With spin–orbit coupling a gap in r²SCAN+rVV10 is usually too narrow, so it needn't be nearer the real one than the gap without."], "caution": "Some of these results are doubtful; see the notes after them.", "values": {"host_band_gap_eV": 1.76, "stable_charges": [1, 0], "transition_levels": [{"charges": "+1/0", "above_valence_band_eV": 1.74, "below_conduction_band_eV": 0.02, "kind": "shallow donor"}]}, "structure": {"cell": {"a": 13.013}, "sites": [["Mg", "4a", 0, 0, 0], ["Cd", "4b", 0.5, 0.5, 0.5], ["Cd", "24g", 0.0007, 0.25, 0.25], ["Te", "16e", 0.1236, 0.1236, 0.1236], ["Te", "16e", 0.625, 0.625, 0.625]], "relaxed_in": "r²SCAN+rVV10", "starting_structure": "an ordered model of a disordered alloy, made by putting other elements into a structure from the Materials Project or the Crystallography Open Database and relaxing it with the learned potential PET-OMat"}, "ground_state": {"method": "r²SCAN+rVV10", "program": "our DFT code", "energy_above_hull_meV_per_atom": 1, "magnetic_order": "none"}, "notes_on_the_results": {"notes": ["VASP then ran HSE06 on two of the defect's structures and on the perfect cell, with the atoms held. Those are the states that were stable in r²SCAN or might become so, and the hybrid hasn't tested any other charge. The valence-band top is the perfect cell's highest level, moved by r²SCAN's step from its k-point to the true top, and the gap of 1.8 eV is HSE06's by our DFT code. These values leave out spin–orbit coupling, which narrows the ground state's gap by 0.26 eV.", "As the Fermi level rises through the gap, the defect's charge goes from +1 to 0. (+1/0) is shallow: no deeper state of its electron was found, and a hydrogen-like model with a calculated band mass of 0.12 free-electron masses binds it by roughly 0.017 eV. No negative state was found to be stable in the gap.", "Counting from the valence-band top, the study from r²SCAN+rVV10's energies, in the same gap, has (+1/0) shallow, about 0.017 eV from the conduction-band bottom by a hydrogen-like model.", "At a charge of +1, it has 4 Te at 2.93 Å, where Cd had 4 Te at 2.82 Å.", "In HSE06 some of the charge is in a band at a charge of 0, so that state is left out.", "These further numbers aren't settled. A state at a charge of 0 isn't counted, since some of the charge is in a band. If it is counted, then by HSE06's own states, at +1 and 0, (+1/0) lies 0.50 eV inside the conduction band. The energy of so spread an electron depends on the cell. At its one k-point, the perfect crystal's lowest empty level lies 0.69 eV above the conduction-band bottom, and the electron gains up to 0.06 eV by exchange with itself.", "The remaining notes are on the crystal's structure and ground state.", "The ground state's band edges weren't searched for again with spin–orbit coupling, so its gap with that may be too wide."]}, "run_times": {"this_property": ["Our DFT code, r²SCAN single point, 2 runs (16 atoms): 9 s (16 k-points) and 15 s (4×4×4 k-mesh) on 4 vCPUs (AMD EPYC).", "Our DFT code, r²SCAN single point with band energies, 3 runs (16 atoms): from 10 s (16 k-points, bands at 2 k-points) to 31 s (16 k-points, bands at 22 k-points) on 4 vCPUs, summing to 62 s.", "Our DFT code, HSE06 single point (16 atoms, 3×3×3 k-mesh): 90 s on 16 vCPUs (AMD EPYC).", "Our DFT code, r²SCAN DFPT Γ-point phonons, permittivity and Born charges with their ground state (16 atoms, 4×4×4 k-mesh, 4×4×4 k-mesh for the density and further k-points of its own for the field's response): 2.1 min on 16 vCPUs (AMD EPYC).", "pydefect, finite-size charge corrections, 9 runs: 2 to 3 s each on 4 vCPUs (AMD EPYC), summing to 19 s.", "Its runs, timed or not, include those on the perfect crystal, and the semilocal search for the defect's structures."]}}